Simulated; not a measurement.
{"formula": "Tl2HgPuS4", "space_group": "P2/m", "property": "band gap", "method": {"name": "HSE06, without phonons or spin–orbit coupling", "program": "dft", "known_error": "We have no test on such magnets, and in our tests on four magnetic dioxides of actinides HSE06 missed the measured gap by 0.3 eV on average."}, "notes": ["Whether the gap is direct is judged in the zone of the magnetic cell, which is 4 times as large as the crystal's primitive cell and folds its bands.", "Spin–orbit coupling, which is left out, may narrow or close this gap.", "In our tests on 202 insulators with thallium, it took 0.15 eV off the gap in the median, and up to 1.0.", "HSE06 with spin–orbit coupling isn't set up here for magnets.", "The remaining notes are on the crystal's structure and ground state.", "A partly filled 5f shell has several states in r²SCAN, and a calculation can end in one that is up to 0.1 eV per atom above the lowest, with another gap and another ranking of the magnetic orders.", "r²SCAN puts the filled 5f levels of plutonium too high and the empty ones too low, so the real gap may be much wider than r²SCAN's.", "The ground state's band edges weren't searched for again with spin–orbit coupling, so its gap with that may be too wide. The ground state's two gaps alone don't show whether spin–orbit coupling has inverted the bands.", "r²SCAN+rVV10 can choose the wrong magnetic order, or give one to a crystal that really has none."], "caution": "The crystal's structure or ground state is in some doubt; see the notes after the results.", "structure": {"cell": {"a": 6.802, "b": 3.999, "c": 7.841, "beta": 109.19}, "sites": [["Tl", "1a", 0, 0, 0], ["Tl", "1e", 0.5, 0.5, 0], ["Hg", "1f", 0, 0.5, 0.5], ["Pu", "1g", 0.5, 0, 0.5], ["S", "2m", 0.2381, 0, 0.6978], ["S", "2n", 0.2836, 0.5, 0.2884]], "relaxed_in": "r²SCAN+rVV10", "starting_structure": "a calculated one from the Alexandria database"}, "values": {"band_gap_eV": 0.77, "gap_type": "indirect", "least_direct_gap_eV": 0.87, "band_gap_with_spin_orbit_eV": null}, "ground_state": {"method": "r²SCAN+rVV10", "program": "dft", "energy_above_hull_meV_per_atom": 65, "band_gap_eV": 0.3, "band_gap_with_spin_orbit_eV": 0.29, "magnetic_order": "antiferromagnetic"}, "notes_on_the_results": {"notes": ["The remaining notes are on the crystal's structure and ground state.", "The ground state's moments on plutonium are the spins alone, without the orbital moments that spin–orbit coupling brings. The real moments on plutonium, and their order, may be quite different, or they may vanish."]}, "run_times": {"this_property": ["HSE06 single point with band energies, 4 runs (32 atoms, 15 k-points, spin-polarised): from 19 min to 38 min (both of those: bands at 8 k-points) on 32 vCPUs, summing to 1.7 h.", "PBEsol+U single point, 2 runs (32 atoms, 4 k-points, spin-polarised): 58 to 71 s each on 4 vCPUs (Intel Xeon).", "PBEsol+U search for the lowest filling of the orbitals (32 atoms, 4 k-points, spin-polarised, light settings): 22 min on 4 vCPUs (Intel Xeon).", "Together these used 55 vCPU-hours."]}}